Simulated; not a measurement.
{"material": "amorphous SiO₂/largely crystalline HfO₂ with an oxide layer of 75% Sr and 25% Ta", "family": "dipole layers between amorphous silica and largely crystalline hafnia", "design": {"dopant": "Sr", "codopant": "Ta", "share": 25}, "added_cations_1e14_per_cm2": {"Sr": 5.44, "Ta": 1.81}, "method": "Learned potentials made this structure. NEP89 quenched the two films, and PET-MAD relaxed them, and then, with every mass set to 25 u, melted the middle of the stack at 5000 K, held it at 3200 K for 4.5 ps, cooled it to 1400 K in 9 ps and then to 100 K, and relaxed it. r²SCAN at 500 eV (PAW, Γ point, dipole correction) then relaxed it for up to 12 steps, towards 0.12 eV/Å. Atoms tagged 0 stayed where the potentials put them, and those tagged 2 moved as one body. The undoped stacks' and crystalline oxides' values were calculated beforehand in the DFT code, with the same PAW files. A threshold shift is the vacuum step of a blank, which is the same stack with a layer of HfO₂, less this stack's.", "check_against_measurements": "This method missed its check: for six elements, differences between mean shifts were 0.32 V off, where 0.25 was allowed and predicting no change gives 0.44. That supports a large change's direction, and not its size. The other quantities are unchecked. Measured with Sr alone, in other stacks: the most negative of five caps of unknown dose (Kirsch et al., Applied Physics Letters, 2008), whose shifts were 0.25 to 0.6 V in size (Sivasubramani et al., VLSI Symposium 2007).", "limits": "There is no silicon channel, gate metal or fixed charge, and the layer was put at the interface by hand. The potentials have no explicit long-range electrostatics. PET-MAD's energies favour large dipoles more than r²SCAN's do, so it probably exaggerates differences between layers. The slab's free faces can set its gap. The melt's height is fixed by an assumed volume for each oxide, which the added thickness mostly repeats.", "note": "This is one small glass. Its step scatters from glass to glass by 0.6 to 1.2 V, depending on the layer, so only the mean of many is a prediction. A state's shares are as the DFT code divides it among the atoms, and another division would give other shares.", "zero_of_the_shifts": "The blank only adds HfO₂ to HfO₂, which should shift nothing, yet its vacuum step lies 0.26 ± 0.05 V from that of the stack with no layer, for an unknown cause. So the zero of these shifts is unsure by about that much, and those from the blank were mostly more negative than the measured ones.", "threshold_shift_of_all_cells_V": {"mean": -0.908, "standard_error": 0.078, "cells": 128, "mean_from_the_stack_with_no_layer": -0.643}, "r2SCAN": {"vacuum_step_hafnia_less_silica_eV": -0.428, "slab_gap_eV": 4.402, "highest_filled_state_shares": {"O": 0.94, "Si": 0.0, "Hf": 0.03, "Sr": 0.02, "Ta": 0.0}, "lowest_empty_state_shares": {"O": 0.58, "Si": 0.11, "Hf": 0.06, "Sr": 0.07, "Ta": 0.17}, "threshold_shift_V": -1.164, "largest_force_left_eV_per_angstrom": 0.606, "dopants": {"Sr": {"effective_coordination_number": 4.45, "oxygen_bond_angstrom": 2.507, "share_of_its_oxygens_on_Si": 0.55, "share_of_its_oxygens_on_Hf": 0.4}, "Ta": {"effective_coordination_number": 4.35, "oxygen_bond_angstrom": 1.906, "share_of_its_oxygens_on_Si": 0.11, "share_of_its_oxygens_on_Hf": 0.56}}, "Si_O_Si_bridges": 43, "oxygens_on_one_Si": 10, "O_O_bonds": 0}, "structure_from_the_learned_potentials": {"cell_angstrom": [10.5, 10.5, 29.0], "elements": "O O O Si O O Si O O Si Si Si O O Si Si O Si O Si O Si Si Si O O Si O Si O O O Si Si O O Si O O Si O O Si O O O O O O O O O O Si O Si Si O O Si O O O O O O O O Si O O O O O O O Hf Hf Hf Hf Hf Hf O Hf O Hf O O O O Hf O Hf O O O Hf O O Hf O O O O O O Hf Hf O O O O Hf Hf O O O O O O O O O O Hf O O O O O Hf Hf Hf Hf O Hf O Hf O O O O O Hf O O O Sr O Sr Sr O Ta O Sr O Sr Ta O Sr O O O", "tags": "1001000010000011101111011111001000101000010000101111001100011000011101012112222121111112122211222211221111112121212121112122212122112222121212211111111111111111111", "positions_angstrom": [[0.058, 1.019, 16.268], [1.394, 6.51, 7.416], [8.62, 4.161, 5.159], [2.704, 8.039, 12.742], [8.257, 10.079, 8.699], [5.277, 7.773, 5.631], [3.845, 8.242, 6.199], [9.301, 0.424, 6.597], [4.982, 8.477, 10.056], [4.896, 7.31, 8.909], [1.675, 0.043, 8.785], [8.517, 4.153, 8.287], [9.757, 8.275, 7.33], [2.667, 0.768, 7.748], [8.73, 10.094, 10.245], [6.698, 1.402, 10.94], [3.782, 2.237, 12.956], [6.628, 7.547, 6.485], [4.504, 5.986, 9.679], [1.553, 1.744, 16.323], [4.229, 2.435, 10.139], [7.927, 7.979, 12.219], [4.367, 3.67, 6.202], [5.319, 8.994, 11.543], [10.29, 9.863, 10.546], [10.399, 4.801, 11.477], [9.592, 5.865, 10.581], [1.451, 9.042, 12.34], [2.022, 5.938, 6.034], [6.277, 7.185, 8.052], [7.953, 8.871, 10.866], [3.202, 4.806, 6.067], [3.911, 0.792, 6.737], [8.727, 9.536, 7.248], [6.584, 2.085, 9.452], [3.847, 7.892, 7.803], [1.051, 10.349, 11.466], [3.892, 2.138, 5.779], [4.679, 3.568, 7.791], [0.535, 7.675, 8.137], [0.061, 2.708, 6.328], [8.266, 0.966, 11.002], [7.195, 4.681, 5.829], [7.486, 8.92, 6.417], [1.434, 8.998, 8.381], [0.747, 5.16, 5.317], [8.532, 8.603, 13.557], [3.81, 9.864, 5.956], [10.393, 6.937, 9.533], [5.837, 0.047, 11.377], [6.279, 7.954, 12.375], [0.669, 1.103, 12.355], [7.202, 4.192, 7.367], [10.064, 4.243, 5.979], [8.66, 6.632, 11.707], [3.46, 5.483, 10.846], [5.148, 2.332, 8.72], [7.341, 6.294, 5.768], [0.371, 0.977, 8.583], [4.564, 2.911, 11.754], [2.161, 0.236, 10.312], [2.702, 7.331, 5.444], [9.688, 4.899, 7.43], [8.979, 2.593, 8.404], [5.714, 4.137, 5.351], [2.962, 6.784, 11.761], [2.315, 4.677, 10.172], [8.513, 4.959, 9.669], [9.943, 1.676, 7.452], [4.377, 4.545, 11.857], [5.21, 1.019, 7.733], [4.014, 9.049, 12.578], [10.013, 0.901, 23.841], [8.381, 4.358, 18.142], [2.801, 0.677, 16.268], [1.264, 3.295, 21.825], [3.016, 4.712, 22.306], [1.264, 2.049, 23.413], [8.269, 7.294, 23.416], [10.002, 5.721, 18.554], [6.516, 4.713, 22.306], [8.203, 2.992, 19.682], [2.998, 9.688, 20.194], [4.799, 8.28, 19.711], [2.865, 6.004, 16.395], [3.116, 0.458, 18.469], [4.678, 4.365, 18.183], [8.275, 8.543, 21.834], [1.1, 7.132, 17.938], [1.265, 5.822, 22.026], [10.016, 9.958, 22.319], [1.267, 8.544, 21.833], [1.327, 3.155, 19.703], [10.016, 9.702, 20.155], [10.019, 8.59, 23.795], [3.015, 8.592, 23.789], [8.265, 2.047, 23.411], [3.013, 3.344, 23.781], [6.583, 7.164, 19.966], [6.489, 5.715, 18.443], [10.014, 3.343, 23.786], [4.764, 0.574, 22.022], [10.038, 7.15, 19.962], [0.025, 5.849, 15.635], [3.027, 1.899, 19.957], [4.862, 6.888, 18.177], [3.082, 5.733, 18.399], [1.25, 8.402, 19.716], [4.767, 5.826, 22.018], [7.893, 1.915, 17.7], [6.512, 3.343, 23.777], [4.795, 1.63, 18.101], [3.013, 9.96, 22.315], [6.431, 0.33, 18.118], [3.02, 6.149, 23.834], [6.539, 4.44, 20.087], [8.267, 0.57, 22.027], [9.994, 4.434, 20.18], [6.556, 9.671, 20.019], [3.004, 4.435, 20.164], [3.014, 0.904, 23.837], [1.235, 4.611, 18.307], [1.263, 0.572, 22.028], [4.762, 3.3, 21.822], [6.514, 9.961, 22.314], [6.555, 1.889, 19.902], [6.516, 6.15, 23.833], [6.48, 10.158, 16.275], [8.271, 3.294, 21.825], [8.267, 5.823, 22.022], [10.068, 0.428, 18.235], [4.794, 2.98, 19.689], [4.763, 2.05, 23.407], [4.768, 7.296, 23.412], [10.016, 6.148, 23.838], [10.016, 4.71, 22.31], [8.434, 9.734, 18.12], [1.267, 7.295, 23.417], [6.659, 5.13, 16.415], [6.518, 8.592, 23.786], [2.95, 7.196, 19.814], [4.766, 8.548, 21.83], [6.512, 0.903, 23.835], [8.273, 8.354, 19.709], [0.098, 8.596, 15.848], [1.279, 9.86, 18.29], [8.274, 6.94, 18.082], [10.215, 10.246, 14.212], [1.773, 3.004, 15.376], [4.775, 0.611, 14.706], [7.992, 8.231, 15.975], [9.981, 1.923, 19.576], [1.261, 7.135, 15.912], [1.548, 1.981, 17.978], [0.079, 4.12, 13.94], [4.647, 9.61, 18.225], [1.008, 2.914, 10.499], [7.442, 3.356, 16.327], [2.298, 7.573, 14.236], [4.081, 4.156, 15.308], [6.184, 2.541, 11.956], [8.697, 3.305, 15.05], [5.947, 2.604, 15.554]]}, "structure_after_r2SCAN": {"cell_angstrom": [10.5, 10.5, 29.0], "elements": "O O O Si O O Si O O Si Si Si O O Si Si O Si O Si O Si Si Si O O Si O Si O O O Si Si O O Si O O Si O O Si O O O O O O O O O O Si O Si Si O O Si O O O O O O O O Si O O O O O O O Hf Hf Hf Hf Hf Hf O Hf O Hf O O O O Hf O Hf O O O Hf O O Hf O O O O O O Hf Hf O O O O Hf Hf O O O O O O O O O O Hf O O O O O Hf Hf Hf Hf O Hf O Hf O O O O O Hf O O O Sr O Sr Sr O Ta O Sr O Sr Ta O Sr O O O", "tags": "1001000010000011101111011111001000101000010000101111001100011000011101012112222121111112122211222211221111112121212121112122212122112222121212211111111111111111111", "positions_angstrom": [[0.103, 1.279, 15.817], [1.394, 6.51, 7.416], [8.62, 4.161, 5.159], [2.603, 7.862, 12.463], [8.257, 10.079, 8.699], [5.277, 7.773, 5.631], [3.845, 8.242, 6.199], [9.301, 0.424, 6.597], [4.939, 8.437, 10.067], [4.896, 7.31, 8.909], [1.675, 0.043, 8.785], [8.517, 4.153, 8.287], [9.757, 8.275, 7.33], [2.667, 0.768, 7.748], [8.638, 9.981, 10.243], [6.579, 1.275, 10.985], [3.465, 2.278, 12.681], [6.628, 7.547, 6.485], [4.589, 5.897, 9.534], [1.6, 1.977, 15.785], [4.176, 2.388, 10.063], [7.925, 7.928, 12.06], [4.367, 3.67, 6.202], [5.272, 8.847, 11.581], [10.186, 9.77, 10.516], [10.498, 4.766, 11.32], [9.629, 5.837, 10.512], [1.429, 8.9, 12.111], [2.022, 5.938, 6.034], [6.277, 7.185, 8.052], [7.817, 8.669, 10.619], [3.202, 4.806, 6.067], [3.911, 0.792, 6.737], [8.727, 9.536, 7.248], [6.546, 2.013, 9.52], [3.847, 7.892, 7.803], [0.915, 10.247, 11.472], [3.892, 2.138, 5.779], [4.679, 3.568, 7.791], [0.535, 7.675, 8.137], [0.061, 2.708, 6.328], [8.126, 0.781, 11.121], [7.195, 4.681, 5.829], [7.486, 8.92, 6.417], [1.434, 8.998, 8.381], [0.747, 5.16, 5.317], [8.537, 8.822, 13.218], [3.81, 9.864, 5.956], [10.399, 6.935, 9.508], [5.722, -0.063, 11.491], [6.29, 7.808, 12.337], [0.489, 0.97, 12.37], [7.202, 4.192, 7.367], [10.064, 4.243, 5.979], [8.758, 6.574, 11.729], [3.464, 5.399, 10.602], [5.148, 2.332, 8.72], [7.341, 6.294, 5.768], [0.371, 0.977, 8.583], [4.46, 2.9, 11.636], [2.054, 0.231, 10.342], [2.702, 7.331, 5.444], [9.688, 4.899, 7.43], [8.979, 2.593, 8.404], [5.714, 4.137, 5.351], [2.915, 6.744, 11.357], [2.382, 4.536, 9.901], [8.477, 4.982, 9.656], [9.943, 1.676, 7.452], [4.355, 4.54, 11.73], [5.21, 1.019, 7.733], [3.96, 8.813, 12.573], [10.124, 1.095, 23.271], [8.441, 4.546, 17.574], [2.843, 0.912, 15.712], [1.375, 3.489, 21.255], [3.127, 4.906, 21.736], [1.375, 2.243, 22.843], [8.381, 7.488, 22.846], [10.08, 5.915, 17.986], [6.627, 4.907, 21.735], [8.304, 3.199, 19.124], [3.144, 9.891, 19.608], [4.898, 8.506, 19.13], [2.857, 6.216, 15.954], [3.223, 0.686, 17.899], [4.831, 4.566, 17.622], [8.386, 8.737, 21.263], [1.145, 7.426, 17.466], [1.376, 6.016, 21.456], [10.128, 10.152, 21.749], [1.378, 8.738, 21.262], [1.431, 3.367, 19.139], [10.117, 9.905, 19.593], [10.131, 8.784, 23.225], [3.126, 8.786, 23.219], [8.376, 2.241, 22.841], [3.124, 3.538, 23.211], [6.658, 7.358, 19.438], [6.593, 5.919, 17.923], [10.125, 3.537, 23.216], [4.876, 0.768, 21.452], [10.132, 7.349, 19.427], [-0.235, 6.084, 15.635], [3.139, 2.089, 19.408], [4.982, 7.108, 17.604], [3.238, 5.923, 17.89], [1.361, 8.611, 19.181], [4.878, 6.02, 21.448], [7.901, 2.152, 17.102], [6.624, 3.537, 23.207], [4.909, 1.829, 17.532], [3.124, 10.154, 21.745], [6.546, 0.53, 17.557], [3.131, 6.343, 23.264], [6.647, 4.623, 19.541], [8.378, 0.764, 21.456], [10.068, 4.61, 19.607], [6.644, 9.869, 19.441], [3.145, 4.611, 19.6], [3.126, 1.098, 23.267], [1.351, 4.862, 17.81], [1.374, 0.766, 21.458], [4.874, 3.494, 21.252], [6.626, 10.155, 21.744], [6.671, 2.06, 19.334], [6.628, 6.344, 23.263], [6.738, 10.436, 15.641], [8.382, 3.488, 21.254], [8.379, 6.017, 21.452], [10.162, 0.582, 17.738], [4.907, 3.162, 19.132], [4.875, 2.244, 22.837], [4.879, 7.49, 22.842], [10.127, 6.342, 23.268], [10.128, 4.904, 21.74], [8.522, 9.91, 17.572], [1.378, 7.489, 22.847], [6.833, 5.422, 15.825], [6.629, 8.786, 23.216], [3.066, 7.405, 19.265], [4.877, 8.742, 21.26], [6.624, 1.097, 23.265], [8.372, 8.528, 19.175], [0.163, 8.853, 15.226], [1.396, 10.082, 17.752], [8.346, 7.13, 17.603], [9.198, 11.112, 14.007], [1.723, 3.282, 14.874], [4.804, 0.775, 14.308], [8.038, 8.247, 15.5], [10.077, 2.13, 18.983], [1.14, 7.332, 15.536], [1.712, 2.241, 17.425], [-0.011, 4.556, 13.733], [4.77, 9.819, 17.588], [1.251, 2.776, 10.724], [7.426, 3.579, 15.772], [2.074, 7.099, 13.776], [3.984, 4.438, 14.712], [6.02, 2.412, 11.997], [8.656, 3.269, 14.46], [5.884, 2.91, 15.032]]}, "run_times": ["melt and quench of 2 cells with the learned potential PET-MAD, 64 runs (163 atoms): 2,571 to 5,003 s each on 4 vCPUs (AMD EPYC, Intel Xeon).", "r²SCAN relaxation, 128 runs (163 atoms): 130 to 856 s each on 16 vCPUs (AMD EPYC, Intel Xeon).", "HSE06 single point, 4 runs (163 atoms): 419 to 709 s each on 16 vCPUs (AMD EPYC, Intel Xeon)."]}